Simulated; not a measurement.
{"formula": "HoPtBi", "space_group": "F-43m", "property": "band gap", "method": {"name": "HSE06, without phonons or spin–orbit coupling", "program": "our DFT code", "known_error": "In our tests HSE06 closed several narrow gaps, of up to 0.3 eV, and an optical one of 0.75 eV. A zero can also be false where the real crystal has a lower symmetry."}, "notes": ["The remaining notes are on the crystal's structure and ground state.", "Ho is calculated as trivalent, with its 4f electrons held in the core, so their moment and levels are left out. Its PAW file is pslibrary's, regenerated with an added f projector that was set by agreement with VASP.", "The ground state's values with spin–orbit coupling are our DFT code's without it, plus the changes that VASP finds in r²SCAN, since our DFT code can't add it with our PAW files that hold 4f electrons in the core."], "caution": "Some of these results are doubtful; see the notes after them.", "values": {"band_gap_eV": 0.0}, "structure": {"cell": {"a": 6.668}, "sites": [["Ho", "4a", 0, 0, 0], ["Pt", "4c", 0.25, 0.25, 0.25], ["Bi", "4b", 0.5, 0.5, 0.5]], "relaxed_in": "r²SCAN", "starting_structure": "a calculated one from the Materials Project"}, "ground_state": {"method": "r²SCAN", "program": "our DFT code", "energy_above_hull_meV_per_atom": 0, "band_gap_eV": 0.0, "band_gap_with_spin_orbit_eV": 0.0, "magnetic_order_without_4f_moments": "none"}, "notes_on_the_results": {"notes": ["The bands touch, cross or nearly do, so any gap is under 0.05 eV.", "The band edges aren't followed once the gap has closed, so how far the bands overlap or have crossed is unknown.", "With spin–orbit coupling a gap may open where bands touch or cross.", "The remaining notes are on the crystal's structure and ground state.", "The ground state's bands, in r²SCAN, touch or overlap only slightly, and that functional can close a real gap."]}, "run_times": {"this_property": ["Our DFT code, HSE06 single point (3 atoms, 6×6×6 k-mesh): 9 s on 16 vCPUs (AMD EPYC)."]}}